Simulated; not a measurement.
{"material": "amorphous Ga₁O₁.₀₉N₀.₂₇ on InP", "family": "amorphous insulators on silicon, germanium and other cubic channels", "design": {"channel": "InP", "host": "Ga", "guest": null, "share": 0.2, "nitrogen": 0.2}, "what": "one periodic stack of amorphous Ga₁O₁.₀₉N₀.₂₇ and InP(001), with two interfaces", "formula": "Ga75In48N23O90P40", "method": "A stack is periodic, with two abrupt interfaces on InP(001), and has no native oxide, interlayer, hydrogen or fixed charge. Both of the channel's faces end in In. The insulator has just enough extra anions to take the electrons of the faces' cut bonds. The insulator was melted and quenched between the faces by the learned potential PET-MAD, with every mass set to 25 u, under restraints that keep the channel whole, its back bonds free of anions, the anions apart and the film unpolarised. Then r²SCAN relaxed it for up to about eight steps at one k-point, with the channel's inner planes held, and lined up the two sides by the potentials at their atoms. The insulator's edges are medians over 6 cells of the glass alone, which PET-MAD quenched and r²SCAN relaxed. They are from PBE0 with 1/ε∞ of exact exchange, in one snapshot of PET-MAD's zero-point and 300 K vibrations. The channel's edges are HSE06's at r²SCAN's lattice, with the valence edge raised as spin–orbit coupling raises r²SCAN's. The code is our DFT code, but for the channel's lattice and spin–orbit shift and the glass's ε∞, which are VASP's.", "check_against_measurements": {"summary": "This method failed its check, against internal photoemission from one group on 12 channels and photoemission from seven groups on silicon. Between channels, a change in the insulator's conduction edge over the channel's valence edge was 0.68 eV off (root mean square), where 0.5 was allowed and predicting no change gives 0.70. A change of insulator was 0.69 eV off for electrons, against 0.64, and 0.87 for holes, against 0.92. Without silica, both were about twice as far off as predicting no change. Against internal photoemission, the conduction edges of insulators other than silica lay 0.5 eV too low on silicon, on average, and 0.5 eV too high on germanium. Barriers for holes were 0.7 eV too high on average, and Al₂O₃'s and HfO₂'s on silicon 0.9 to 2.3 eV too high. Nine of the alloy channels weren't compared, SiGe among them. The channel's gap, which the barrier for electrons subtracts, is unchecked, as are the density, the permittivity and the bonds.", "properties": {}}, "caveats": ["The potential feels no long-range field, and it sets where the ions near the interface end up, and so the interface's dipole. Melting eight pairs again in r²SCAN moved their mean barriers by up to 0.7 eV, and the standard errors leave that out.", "A stack has a gap if r²SCAN gives it over 0.3 eV at its one k-point. The others are averaged in, and the mean is unsound if they are the majority.", "By our own rule, a cell is partly crystallised if its cations' strongest Bragg peak is over half a perfect crystal's. Glassy ones have 0.15 to 0.4 of it, and some lie between.", "The hybrid's gaps of these glasses can miss those of real films by about 2 eV either way. Silica's is 9.9 eV against a measured 8.9 (Afanas'ev and Stesmans, 2000)."], "this_stack": {"electron_barrier_ev": 0.594, "hole_barrier_ev": 1.714, "r2scan_gap_at_one_k_point_ev": 1.248}, "mean_of_all_stacks": {"electron_barrier_ev": 0.614, "hole_barrier_ev": 1.69, "percent_with_a_gap": 100.0}, "partly_crystallised": false, "strongest_bragg_peak_of_the_cations": 0.171, "mean_atom_of_the_channel_faces": {"bonds_to_insulator_anions": 2.438, "bonds_to_insulator_cations": 0.625, "bonds_along_the_face": 0.0, "share_with_under_four_bonds": 0.0}, "largest_force_left_ev_angstrom": 0.086, "quench_ps": 14.7, "structure_from_learned_potential": {"lattice_angstrom": [[11.81, 0.0, 0.0], [0.0, 11.81, 0.0], [0.0, 0.0, 33.94]], "sites_fractional": [["In", 0.0293, 0.0283, 0.432], ["In", 0.2547, 0.2312, 0.4305], ["In", 0.0404, 0.5244, 0.4316], ["In", 0.2696, 0.7536, 0.4352], ["In", 0.527, 0.9873, 0.4321], ["In", 0.7456, 0.2314, 0.4384], ["In", 0.5327, 0.5271, 0.4262], ["In", 0.757, 0.7832, 0.4532], ["P", 0.1321, 0.3675, 0.3914], ["P", 0.3903, 0.1139, 0.3906], ["P", 0.1321, 0.8752, 0.3939], ["P", 0.3874, 0.6315, 0.3874], ["P", 0.6451, 0.3737, 0.39], ["P", 0.8803, 0.1294, 0.3917], ["P", 0.6513, 0.8664, 0.3881], ["P", 0.879, 0.6345, 0.399], ["In", 0.0018, 0.2543, 0.3469], ["In", 0.254, 0.0001, 0.3478], ["In", 0.9989, 0.7515, 0.35], ["In", 0.255, 0.501, 0.3484], ["In", 0.5054, 0.2541, 0.3482], ["In", 0.7567, 0.0043, 0.3466], ["In", 0.5112, 0.7592, 0.3462], ["In", 0.7646, 0.5104, 0.349], ["P", 0.125, 0.125, 0.3045], ["P", 0.375, 0.375, 0.3045], ["P", 0.125, 0.625, 0.3045], ["P", 0.375, 0.875, 0.3045], ["P", 0.625, 0.125, 0.3045], ["P", 0.875, 0.375, 0.3045], ["P", 0.625, 0.625, 0.3045], ["P", 0.875, 0.875, 0.3045], ["In", 0.0, 0.0, 0.261], ["In", 0.25, 0.25, 0.261], ["In", 0.0, 0.5, 0.261], ["In", 0.25, 0.75, 0.261], ["In", 0.5, 0.0, 0.261], ["In", 0.75, 0.25, 0.261], ["In", 0.5, 0.5, 0.261], ["In", 0.75, 0.75, 0.261], ["P", 0.125, 0.375, 0.2175], ["P", 0.375, 0.125, 0.2175], ["P", 0.125, 0.875, 0.2175], ["P", 0.375, 0.625, 0.2175], ["P", 0.625, 0.375, 0.2175], ["P", 0.875, 0.125, 0.2175], ["P", 0.625, 0.875, 0.2175], ["P", 0.875, 0.625, 0.2175], ["In", 0.0, 0.25, 0.174], ["In", 0.25, 0.0, 0.174], ["In", 0.0, 0.75, 0.174], ["In", 0.25, 0.5, 0.174], ["In", 0.5, 0.25, 0.174], ["In", 0.75, 0.0, 0.174], ["In", 0.5, 0.75, 0.174], ["In", 0.75, 0.5, 0.174], ["P", 0.125, 0.125, 0.1305], ["P", 0.375, 0.375, 0.1305], ["P", 0.125, 0.625, 0.1305], ["P", 0.375, 0.875, 0.1305], ["P", 0.625, 0.125, 0.1305], ["P", 0.875, 0.375, 0.1305], ["P", 0.625, 0.625, 0.1305], ["P", 0.875, 0.875, 0.1305], ["In", 0.9995, 0.0021, 0.0864], ["In", 0.242, 0.2585, 0.0842], ["In", 0.9963, 0.5068, 0.0841], ["In", 0.2481, 0.7485, 0.086], ["In", 0.4941, 0.0044, 0.0873], ["In", 0.7576, 0.2465, 0.0871], ["In", 0.4947, 0.5028, 0.0871], ["In", 0.752, 0.7513, 0.0863], ["P", 0.1182, 0.3874, 0.0365], ["P", 0.365, 0.1246, 0.0427], ["P", 0.1288, 0.8822, 0.0456], ["P", 0.3608, 0.6113, 0.0415], ["P", 0.6362, 0.3847, 0.0467], ["P", 0.8812, 0.1306, 0.0397], ["P", 0.6211, 0.8785, 0.0454], ["P", 0.8894, 0.6477, 0.0394], ["In", 0.0047, 0.2554, 0.9909], ["In", 0.2455, 0.9947, 0.9925], ["In", 0.0192, 0.7913, 0.9876], ["In", 0.2294, 0.5154, 0.9858], ["In", 0.5239, 0.2346, 0.013], ["In", 0.7542, 0.9949, 0.0017], ["In", 0.4846, 0.7543, 0.0072], ["In", 0.7356, 0.5377, 0.0061], ["N", 0.3717, 0.6244, 0.6136], ["Ga", 0.4346, 0.6214, 0.5592], ["N", 0.5, 0.0893, 0.8876], ["Ga", 0.4519, 0.4185, 0.9231], ["O", 0.9035, 0.6978, 0.719], ["Ga", 0.8242, 0.8916, 0.9171], ["O", 0.2183, 0.7416, 0.495], ["Ga", 0.1312, 0.9288, 0.6939], ["N", 0.2965, 0.4036, 0.9392], ["O", 0.6791, 0.8136, 0.5745], ["Ga", 0.5958, 0.6973, 0.7913], ["Ga", 0.109, 0.7991, 0.7712], ["O", 0.7114, 0.7682, 0.9093], ["Ga", 0.6978, 0.8089, 0.8556], ["Ga", 0.7359, 0.1008, 0.5961], ["O", 0.499, 0.9372, 0.6916], ["Ga", 0.8193, 0.2144, 0.816], ["Ga", 0.6481, 0.0823, 0.8648], ["Ga", 0.2581, 0.2104, 0.94], ["N", 0.6094, 0.1485, 0.4698], ["O", 0.2072, 0.5749, 0.4449], ["Ga", 0.6417, 0.5182, 0.5094], ["O", 0.3385, 0.9419, 0.5698], ["Ga", 0.8722, 0.8121, 0.6805], ["O", 0.8966, 0.0546, 0.931], ["O", 0.3368, 0.6408, 0.8363], ["O", 0.3074, 0.0294, 0.8519], ["O", 0.2893, 0.1462, 0.5334], ["Ga", 0.4081, 0.0867, 0.5634], ["O", 0.0388, 0.5436, 0.4961], ["O", 0.9783, 0.7543, 0.7947], ["O", 0.7511, 0.8548, 0.7648], ["Ga", 0.5868, 0.3387, 0.5754], ["Ga", 0.526, 0.0423, 0.6506], ["O", 0.2045, 0.431, 0.8408], ["N", 0.3686, 0.9854, 0.7556], ["Ga", 0.8367, 0.7829, 0.5745], ["O", 0.499, 0.341, 0.8763], ["Ga", 0.6477, 0.1903, 0.7165], ["Ga", 0.6498, 0.0325, 0.509], ["Ga", 0.9925, 0.8792, 0.5139], ["O", 0.9385, 0.8623, 0.8786], ["Ga", 0.3823, 0.9757, 0.8978], ["Ga", 0.8996, 0.3222, 0.7331], ["O", 0.0383, 0.1171, 0.6661], ["Ga", 0.8157, 0.9948, 0.7569], ["N", 0.6942, 0.7861, 0.6854], ["O", 0.0804, 0.9695, 0.7458], ["Ga", 0.8997, 0.129, 0.5171], ["O", 0.5096, 0.2968, 0.9545], ["N", 0.5562, 0.7598, 0.8376], ["O", 0.8967, 0.3179, 0.9438], ["O", 0.6056, 0.6465, 0.9812], ["Ga", 0.4426, 0.5058, 0.6453], ["Ga", 0.0385, 0.1375, 0.6087], ["Ga", 0.947, 0.7241, 0.8516], ["O", 0.9973, 0.4584, 0.7335], ["O", 0.6682, 1.0, 0.6323], ["O", 0.608, 0.6504, 0.4703], ["O", 0.1437, 0.9337, 0.5161], ["Ga", 0.267, 0.833, 0.5375], ["O", 0.1703, 0.7552, 0.5767], ["O", 0.2069, 0.8586, 0.8089], ["O", 0.8049, 0.2079, 0.7024], ["N", 0.1519, 0.6597, 0.9554], ["Ga", 0.8325, 0.7193, 0.7718], ["Ga", 0.1428, 0.186, 0.7004], ["O", 0.4154, 0.8486, 0.4506], ["Ga", 0.6241, 0.6561, 0.7083], ["Ga", 0.9132, 0.6233, 0.5126], ["O", 0.8984, 0.6354, 0.5675], ["Ga", 0.2753, 0.0003, 0.7983], ["O", 0.7916, 0.4387, 0.716], ["Ga", 0.4086, 0.8567, 0.7293], ["Ga", 0.1507, 0.089, 0.5186], ["O", 0.2796, 0.2161, 0.7297], ["O", 0.5595, 0.4257, 0.4753], ["N", 0.4038, 0.1135, 0.6185], ["O", 0.6973, 0.1853, 0.9047], ["O", 0.179, 0.3637, 0.5205], ["O", 0.0588, 0.4504, 0.9102], ["Ga", 0.559, 0.2865, 0.7997], ["Ga", 0.2413, 0.6628, 0.7163], ["Ga", 0.1981, 0.3936, 0.8922], ["N", 0.1777, 0.1403, 0.8009], ["Ga", 0.1488, 0.4401, 0.7247], ["O", 0.7706, 0.5284, 0.9461], ["Ga", 0.0753, 0.6086, 0.9096], ["Ga", 0.8481, 0.1998, 0.9137], ["Ga", 0.4454, 0.2607, 0.6446], ["O", 0.1361, 0.0154, 0.6005], ["Ga", 0.628, 0.4439, 0.8664], ["Ga", 0.2438, 0.7673, 0.8516], ["N", 0.8857, 0.7708, 0.4972], ["O", 0.6084, 0.4328, 0.8115], ["O", 0.2467, 0.4162, 0.7665], ["Ga", 0.2777, 0.0109, 0.626], ["O", 0.3711, 0.7336, 0.6973], ["Ga", 0.7081, 0.4441, 0.7643], ["O", 0.0277, 0.8633, 0.6582], ["N", 0.1179, 0.4954, 0.6016], ["O", 0.5572, 0.5321, 0.5541], ["O", 0.1422, 0.1318, 0.4644], ["O", 0.1237, 0.334, 0.6844], ["N", 0.7495, 0.9617, 0.8667], ["O", 0.7984, 0.7104, 0.8285], ["Ga", 0.1943, 0.5855, 0.4994], ["O", 0.1112, 0.6893, 0.8623], ["O", 0.8938, 0.1829, 0.8618], ["O", 0.6122, 0.3108, 0.7491], ["O", 0.6621, 0.1806, 0.8208], ["Ga", 0.8775, 0.462, 0.911], ["O", 0.0278, 0.1541, 0.5468], ["O", 0.3363, 0.0669, 0.942], ["N", 0.8961, 0.0704, 0.7966], ["Ga", 0.0929, 0.3655, 0.5644], ["O", 0.8308, 0.8073, 0.6277], ["O", 0.1295, 0.2682, 0.6057], ["Ga", 0.524, 0.2762, 0.487], ["O", 0.5055, 0.8408, 0.6211], ["O", 0.897, 0.5539, 0.6494], ["O", 0.5367, 0.7773, 0.7472], ["O", 0.4666, 0.2789, 0.5407], ["O", 0.2905, 0.5587, 0.5416], ["O", 0.3701, 0.2957, 0.4708], ["O", 0.0231, 0.2161, 0.7384], ["Ga", 0.0843, 0.8637, 0.607], ["O", 0.9382, 0.0078, 0.485], ["N", 0.5403, 0.5554, 0.8996], ["Ga", 0.4074, 0.2122, 0.8647], ["O", 0.8498, 0.8663, 0.9704], ["O", 0.7759, 0.4098, 0.8738], ["N", 0.5074, 0.1706, 0.6873], ["N", 0.1253, 0.1512, 0.9627], ["Ga", 0.2679, 0.2663, 0.7823], ["Ga", 0.3156, 0.299, 0.5223], ["Ga", 0.9576, 0.5303, 0.6032], ["Ga", 0.9099, 0.013, 0.8534], ["Ga", 0.4573, 0.682, 0.8714], ["O", 0.2395, 0.0526, 0.6822], ["Ga", 0.1831, 0.3955, 0.6406], ["O", 0.8012, 0.5166, 0.499], ["O", 0.534, 0.5591, 0.6831], ["N", 0.3454, 0.809, 0.8939], ["N", 0.1287, 0.9002, 0.9504], ["Ga", 0.5214, 0.8632, 0.5669], ["O", 0.5246, 0.3858, 0.6216], ["O", 0.7721, 0.073, 0.5422], ["Ga", 0.6717, 0.8352, 0.6326], ["O", 0.5417, 0.0147, 0.5488], ["O", 0.6186, 0.1046, 0.981], ["O", 0.6316, 0.2083, 0.6001], ["O", 0.937, 0.3982, 0.5651], ["O", 0.1618, 0.7943, 0.72], ["O", 0.8786, 0.1152, 0.6186], ["Ga", 0.5679, 0.1626, 0.9337], ["O", 0.8644, 0.9653, 0.7032], ["Ga", 0.3794, 0.7662, 0.6426], ["O", 0.4107, 0.2402, 0.8084], ["Ga", 0.5178, 0.7842, 0.4864], ["Ga", 0.6598, 0.6331, 0.9303], ["O", 0.9248, 0.6165, 0.8938], ["O", 0.6711, 0.0447, 0.7387], ["O", 0.8635, 0.2608, 0.4889], ["O", 0.3366, 0.3796, 0.6498], ["O", 0.0628, 0.0423, 0.875], ["Ga", 0.8366, 0.3785, 0.5245], ["N", 0.2554, 0.239, 0.8845], ["N", 0.6937, 0.6113, 0.7589], ["O", 0.2036, 0.5416, 0.6879], ["Ga", 0.0417, 0.0985, 0.7745], ["Ga", 0.8854, 0.0979, 0.6748], ["N", 0.437, 0.7644, 0.534], ["Ga", 0.0568, 0.0306, 0.9311], ["O", 0.2564, 0.8627, 0.6427], ["O", 0.9646, 0.8763, 0.568], ["Ga", 0.6369, 0.8936, 0.7225], ["Ga", 0.248, 0.7897, 0.9418], ["N", 0.6327, 0.8988, 0.4794], ["O", 0.6868, 0.3639, 0.5355], ["O", 0.8284, 0.334, 0.7825], ["Ga", 0.1759, 0.1288, 0.8565], ["O", 0.1972, 0.6403, 0.7691], ["Ga", 0.222, 0.6099, 0.5908], ["Ga", 0.3799, 0.0987, 0.7176], ["O", 0.3568, 0.8423, 0.9779], ["Ga", 0.9001, 0.5467, 0.7021], ["Ga", 0.2429, 0.5388, 0.8074]]}, "structure_after_r2scan": {"lattice_angstrom": [[11.81, 0.0, 0.0], [0.0, 11.81, 0.0], [0.0, 0.0, 33.94]], "sites_fractional": [["In", 0.0135, 0.0281, 0.4326], ["In", 0.2412, 0.2268, 0.4312], ["In", 0.0295, 0.5215, 0.4319], ["In", 0.2512, 0.7523, 0.4369], ["In", 0.5108, 0.9833, 0.4331], ["In", 0.7281, 0.2302, 0.4394], ["In", 0.5202, 0.5261, 0.428], ["In", 0.7345, 0.7843, 0.4561], ["P", 0.1244, 0.3661, 0.3918], ["P", 0.3809, 0.1134, 0.3914], ["P", 0.1207, 0.8764, 0.3947], ["P", 0.3761, 0.6318, 0.3891], ["P", 0.6363, 0.3763, 0.3916], ["P", 0.8679, 0.1313, 0.3925], ["P", 0.6423, 0.8664, 0.3898], ["P", 0.8706, 0.6346, 0.4001], ["In", 0.9969, 0.2503, 0.347], ["In", 0.2484, 0.9961, 0.3479], ["In", 0.9938, 0.7475, 0.3502], ["In", 0.2512, 0.498, 0.3484], ["In", 0.5015, 0.2516, 0.3486], ["In", 0.7521, 0.9999, 0.3469], ["In", 0.5056, 0.7536, 0.347], ["In", 0.7615, 0.5079, 0.3493], ["P", 0.125, 0.125, 0.3045], ["P", 0.375, 0.375, 0.3045], ["P", 0.125, 0.625, 0.3045], ["P", 0.375, 0.875, 0.3045], ["P", 0.625, 0.125, 0.3045], ["P", 0.875, 0.375, 0.3045], ["P", 0.625, 0.625, 0.3045], ["P", 0.875, 0.875, 0.3045], ["In", 0.0, 0.0, 0.261], ["In", 0.25, 0.25, 0.261], ["In", 0.0, 0.5, 0.261], ["In", 0.25, 0.75, 0.261], ["In", 0.5, 0.0, 0.261], ["In", 0.75, 0.25, 0.261], ["In", 0.5, 0.5, 0.261], ["In", 0.75, 0.75, 0.261], ["P", 0.125, 0.375, 0.2175], ["P", 0.375, 0.125, 0.2175], ["P", 0.125, 0.875, 0.2175], ["P", 0.375, 0.625, 0.2175], ["P", 0.625, 0.375, 0.2175], ["P", 0.875, 0.125, 0.2175], ["P", 0.625, 0.875, 0.2175], ["P", 0.875, 0.625, 0.2175], ["In", 0.0, 0.25, 0.174], ["In", 0.25, 0.0, 0.174], ["In", 0.0, 0.75, 0.174], ["In", 0.25, 0.5, 0.174], ["In", 0.5, 0.25, 0.174], ["In", 0.75, 0.0, 0.174], ["In", 0.5, 0.75, 0.174], ["In", 0.75, 0.5, 0.174], ["P", 0.125, 0.125, 0.1305], ["P", 0.375, 0.375, 0.1305], ["P", 0.125, 0.625, 0.1305], ["P", 0.375, 0.875, 0.1305], ["P", 0.625, 0.125, 0.1305], ["P", 0.875, 0.375, 0.1305], ["P", 0.625, 0.625, 0.1305], ["P", 0.875, 0.875, 0.1305], ["In", 0.9966, 0.004, 0.0868], ["In", 0.2416, 0.2572, 0.0844], ["In", 0.9949, 0.5072, 0.0845], ["In", 0.247, 0.7487, 0.0865], ["In", 0.4958, 0.0025, 0.0867], ["In", 0.754, 0.2486, 0.0877], ["In", 0.4924, 0.5038, 0.0872], ["In", 0.7481, 0.7554, 0.0854], ["P", 0.1127, 0.3838, 0.0375], ["P", 0.3598, 0.1193, 0.0433], ["P", 0.1206, 0.8769, 0.0469], ["P", 0.3552, 0.6096, 0.0419], ["P", 0.6313, 0.3833, 0.0471], ["P", 0.8757, 0.1313, 0.0409], ["P", 0.6221, 0.882, 0.0425], ["P", 0.8851, 0.6461, 0.0398], ["In", 0.9934, 0.2546, 0.9918], ["In", 0.233, 0.9892, 0.9943], ["In", 0.0096, 0.781, 0.9892], ["In", 0.2201, 0.5109, 0.9872], ["In", 0.5185, 0.2317, 0.0146], ["In", 0.7583, 0.0028, 0.9965], ["In", 0.4772, 0.756, 0.0084], ["In", 0.7277, 0.538, 0.0075], ["N", 0.349, 0.6229, 0.616], ["Ga", 0.4105, 0.6226, 0.5613], ["N", 0.4831, 0.0805, 0.889], ["Ga", 0.4347, 0.4095, 0.9244], ["O", 0.8804, 0.6902, 0.7197], ["Ga", 0.807, 0.868, 0.9173], ["O", 0.1951, 0.7423, 0.4971], ["Ga", 0.12, 0.9162, 0.6931], ["N", 0.2807, 0.394, 0.9412], ["O", 0.6555, 0.8117, 0.5753], ["Ga", 0.5748, 0.6913, 0.7917], ["Ga", 0.0864, 0.802, 0.7713], ["O", 0.6913, 0.7554, 0.9097], ["Ga", 0.6799, 0.7998, 0.8558], ["Ga", 0.7135, 0.0951, 0.5973], ["O", 0.481, 0.9313, 0.6932], ["Ga", 0.8005, 0.2044, 0.817], ["Ga", 0.6324, 0.0736, 0.8669], ["Ga", 0.2436, 0.2028, 0.9417], ["N", 0.5915, 0.1489, 0.4717], ["O", 0.1942, 0.5739, 0.4473], ["Ga", 0.6189, 0.517, 0.5124], ["O", 0.3134, 0.9418, 0.5729], ["Ga", 0.8513, 0.805, 0.6806], ["O", 0.8781, 0.0602, 0.9399], ["O", 0.3208, 0.6334, 0.8374], ["O", 0.2859, 0.0194, 0.854], ["O", 0.2659, 0.1452, 0.5359], ["Ga", 0.3861, 0.0866, 0.5653], ["O", 0.0194, 0.5447, 0.4968], ["O", 0.9605, 0.7462, 0.7953], ["O", 0.7322, 0.8473, 0.7663], ["Ga", 0.5655, 0.3315, 0.578], ["Ga", 0.5036, 0.037, 0.6519], ["O", 0.1957, 0.4231, 0.8427], ["N", 0.3481, 0.9806, 0.7571], ["Ga", 0.8126, 0.7808, 0.573], ["O", 0.4818, 0.3306, 0.8782], ["Ga", 0.6259, 0.1819, 0.7177], ["Ga", 0.6262, 0.0329, 0.5105], ["Ga", 0.9701, 0.8795, 0.5147], ["O", 0.923, 0.8523, 0.8793], ["Ga", 0.3656, 0.9671, 0.8987], ["Ga", 0.8788, 0.3145, 0.7346], ["O", 0.0135, 0.118, 0.6666], ["Ga", 0.7963, 0.9876, 0.7577], ["N", 0.6742, 0.779, 0.686], ["O", 0.0624, 0.9599, 0.7468], ["Ga", 0.8773, 0.1258, 0.5182], ["O", 0.4934, 0.2902, 0.9564], ["N", 0.5378, 0.7522, 0.8386], ["O", 0.8822, 0.3161, 0.9448], ["O", 0.5943, 0.642, 0.9831], ["Ga", 0.4207, 0.5019, 0.6462], ["Ga", 0.0154, 0.1365, 0.6096], ["Ga", 0.9326, 0.7143, 0.8519], ["O", 0.9764, 0.4512, 0.735], ["O", 0.6474, 0.9947, 0.6341], ["O", 0.5876, 0.6503, 0.4734], ["O", 0.1206, 0.9335, 0.5187], ["Ga", 0.2437, 0.8325, 0.5397], ["O", 0.1479, 0.7574, 0.5804], ["O", 0.1854, 0.8533, 0.8102], ["O", 0.7831, 0.1995, 0.7043], ["N", 0.139, 0.6531, 0.9567], ["Ga", 0.8133, 0.7116, 0.7728], ["Ga", 0.1199, 0.1799, 0.7013], ["O", 0.3959, 0.8475, 0.4523], ["Ga", 0.6053, 0.6483, 0.7088], ["Ga", 0.8925, 0.6202, 0.5136], ["O", 0.8802, 0.6341, 0.5687], ["Ga", 0.2556, 0.9944, 0.7999], ["O", 0.7712, 0.4305, 0.7178], ["Ga", 0.3904, 0.8528, 0.7306], ["Ga", 0.1288, 0.0888, 0.5194], ["O", 0.2559, 0.2095, 0.7323], ["O", 0.5385, 0.4248, 0.4778], ["N", 0.3814, 0.1109, 0.6205], ["O", 0.6794, 0.1779, 0.9066], ["O", 0.1606, 0.3647, 0.5226], ["O", 0.0454, 0.4435, 0.9112], ["Ga", 0.5398, 0.2762, 0.8012], ["Ga", 0.2226, 0.6551, 0.7187], ["Ga", 0.1839, 0.385, 0.8937], ["N", 0.1561, 0.1322, 0.8036], ["Ga", 0.128, 0.433, 0.7262], ["O", 0.7559, 0.5225, 0.9475], ["Ga", 0.0619, 0.6013, 0.9108], ["Ga", 0.8297, 0.1967, 0.9158], ["Ga", 0.4235, 0.2569, 0.6465], ["O", 0.1112, 0.0119, 0.6031], ["Ga", 0.6085, 0.4349, 0.8676], ["Ga", 0.2273, 0.7598, 0.8518], ["N", 0.8575, 0.7704, 0.5023], ["O", 0.5895, 0.4227, 0.813], ["O", 0.2233, 0.4077, 0.7685], ["Ga", 0.2556, 0.0064, 0.626], ["O", 0.3507, 0.7282, 0.6999], ["Ga", 0.6867, 0.4361, 0.7656], ["O", 0.0067, 0.857, 0.6591], ["N", 0.0955, 0.4942, 0.6037], ["O", 0.5337, 0.535, 0.5565], ["O", 0.1258, 0.1305, 0.4657], ["O", 0.1045, 0.3282, 0.686], ["N", 0.7332, 0.9512, 0.8699], ["O", 0.7823, 0.7017, 0.8298], ["Ga", 0.1746, 0.5857, 0.5011], ["O", 0.0957, 0.681, 0.8634], ["O", 0.8703, 0.1721, 0.8638], ["O", 0.5922, 0.3015, 0.7508], ["O", 0.6433, 0.171, 0.8225], ["Ga", 0.8612, 0.4574, 0.9119], ["O", 0.0051, 0.1508, 0.5482], ["O", 0.3216, 0.0585, 0.9433], ["N", 0.8772, 0.0603, 0.7982], ["Ga", 0.0723, 0.366, 0.5658], ["O", 0.8102, 0.8002, 0.6275], ["O", 0.1065, 0.267, 0.6068], ["Ga", 0.505, 0.2747, 0.4886], ["O", 0.4838, 0.838, 0.6228], ["O", 0.8725, 0.5431, 0.6506], ["O", 0.5177, 0.7732, 0.7486], ["O", 0.4458, 0.2748, 0.543], ["O", 0.2669, 0.5612, 0.5443], ["O", 0.3518, 0.2913, 0.4728], ["O", 0.0024, 0.2084, 0.7403], ["Ga", 0.0517, 0.864, 0.6069], ["O", 0.9175, 0.0065, 0.4854], ["N", 0.5207, 0.5461, 0.9013], ["Ga", 0.3893, 0.2026, 0.8659], ["O", 0.8406, 0.8557, 0.97], ["O", 0.7569, 0.4047, 0.8757], ["N", 0.4849, 0.1644, 0.689], ["N", 0.1132, 0.1449, 0.9661], ["Ga", 0.2459, 0.2585, 0.7846], ["Ga", 0.2952, 0.2963, 0.5235], ["Ga", 0.9345, 0.5272, 0.6042], ["Ga", 0.8904, 0.0038, 0.8549], ["Ga", 0.44, 0.6739, 0.8726], ["O", 0.2165, 0.0512, 0.6837], ["Ga", 0.1605, 0.393, 0.6421], ["O", 0.7787, 0.5151, 0.5015], ["O", 0.5101, 0.5521, 0.6855], ["N", 0.3285, 0.8011, 0.8949], ["N", 0.1127, 0.8947, 0.9527], ["Ga", 0.4999, 0.8621, 0.5685], ["O", 0.5047, 0.3818, 0.6239], ["O", 0.7497, 0.0706, 0.5436], ["Ga", 0.6515, 0.8301, 0.6332], ["O", 0.5186, 0.0138, 0.5507], ["O", 0.6075, 0.1007, 0.9821], ["O", 0.6095, 0.2022, 0.603], ["O", 0.9161, 0.3965, 0.5664], ["O", 0.1363, 0.7823, 0.7205], ["O", 0.8554, 0.1109, 0.6194], ["Ga", 0.5493, 0.1555, 0.935], ["O", 0.8424, 0.9583, 0.7038], ["Ga", 0.3593, 0.7627, 0.6454], ["O", 0.3909, 0.2314, 0.8099], ["Ga", 0.4949, 0.7827, 0.4885], ["Ga", 0.6407, 0.6212, 0.9315], ["O", 0.9103, 0.6107, 0.8958], ["O", 0.6505, 0.0373, 0.7407], ["O", 0.8408, 0.2585, 0.4913], ["O", 0.3144, 0.376, 0.6505], ["O", 0.0393, 0.0391, 0.8794], ["Ga", 0.8142, 0.3767, 0.5263], ["N", 0.2381, 0.2296, 0.8864], ["N", 0.6724, 0.6034, 0.7601], ["O", 0.182, 0.5355, 0.6897], ["Ga", 0.0225, 0.0899, 0.7756], ["Ga", 0.8628, 0.0916, 0.6753], ["N", 0.4121, 0.7658, 0.5363], ["Ga", 0.0376, 0.0263, 0.9353], ["O", 0.24, 0.8638, 0.6487], ["O", 0.9375, 0.8798, 0.5686], ["Ga", 0.6185, 0.8867, 0.7231], ["Ga", 0.2326, 0.7849, 0.9429], ["N", 0.6094, 0.8974, 0.4824], ["O", 0.6658, 0.3651, 0.5395], ["O", 0.8095, 0.3258, 0.7844], ["Ga", 0.1558, 0.1189, 0.8592], ["O", 0.1841, 0.6343, 0.7712], ["Ga", 0.1983, 0.6103, 0.5932], ["Ga", 0.3556, 0.0942, 0.7187], ["O", 0.3419, 0.8354, 0.9795], ["Ga", 0.8791, 0.5387, 0.7032], ["Ga", 0.2273, 0.531, 0.8084]]}, "definitions": "The barrier for holes is the channel's valence edge less the insulator's, and that for electrons is the insulator's conduction edge less the channel's. By our own rule, the glass's valence edge passes over one filled level for every 20 anions, which in oxides usually puts it 0.2 to 0.7 eV under the highest, and with nitrogen can put it further. Its conduction edge passes over up to as many empty levels that are spread over fewer than ten atoms.", "run_times": ["r²SCAN and HSE06 on the channel's crystal in our DFT code (8 atoms): 28 s on 16 vCPUs (AMD EPYC).", "melt, quench and vibrations of the glass with PET-MAD, 6 runs (130 atoms): 6,587 to 6,992 s each on 4 vCPUs (AMD EPYC).", "r²SCAN relaxation of the glass in our DFT code, 6 runs (130 atoms): 190 to 612 s each on 16 vCPUs (AMD EPYC, Intel Xeon).", "levels of the glass in our DFT code, once with HSE06 and twice with dielectric-dependent PBE0, 6 runs (130 atoms): 542 to 1,882 s each on 16 vCPUs (AMD EPYC, Intel Xeon).", "melt and quench of the insulator on the channel with PET-MAD, 10 runs (276 atoms): 729 to 1,664 s each on 16 vCPUs (AMD EPYC, Intel Xeon).", "r²SCAN relaxation of the stack in our DFT code, 10 runs (276 atoms): 259 to 909 s each on 16 vCPUs (AMD EPYC, Intel Xeon)."]}